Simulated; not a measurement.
{"formula": "MgV3O6", "space_group": "P1", "property": "orbital make-up of the electronic states", "method": {"name": "r²SCAN+U (U = 1 eV on V), with Löwdin's projections of the states", "program": "our DFT code", "known_error": "In our tests on eleven compounds of Cr to Ni, VASP's U, which acts on other orbitals than our DFT code's, gave the d states 1 to 9 points more of the valence edge, in one made the lowest empty state another band's, and moved the d states' centre up by up to 0.4 eV and the anion's p down by up to 0.6 in the five where those were compared, while another choice of orbitals often changes a share by 10 to 60% of itself."}, "notes": ["Our DFT code projects the states on free atoms' orbitals, made orthogonal by Löwdin's method, and our own script averages over energy, so counts and shares are approximate.", "A shell's centre is the mean energy of the middle 80% of its filled states, over all its element's atoms, and its marks are the means around their 10% and 90% points. Its count includes its share of the bonds, so a formally empty shell has one too.", "What a shell has below the lowest energy that is counted, as in the 2s bands of N, O and F, is left out, so its count can be short.", "Energies are from the valence-band top, and states are counted down to −12 eV. A shell may have gaps between its marks, so its centre is a mean and needn't be a level. Weight in a distant band can pull a mark far out, and the centre too.", "The U lowers the filled states of the shell that it acts on and raises the empty ones, so these figures depend on its size.", "The shares of the highest filled and the lowest empty state are means over any states that are degenerate with them. Those within 0.3 eV can differ, since a flatter band nearby can outweigh that state.", "The rest of the states lies in shells that aren't named, such as most elements' outer s, or in no orbital, as between the atoms. Most metals' empty p shells aren't projected on, so their neighbours' counts and shares take in part of that weight.", "The remaining notes are on the crystal's structure and ground state.", "In our tests on oxides, the gap in r²SCAN with a U missed measured ones by 0.5 eV on average, and was about as often too wide as too narrow.", "r²SCAN+U can choose the wrong magnetic order, or give one to a crystal that really has none."], "caution": "The crystal's structure or ground state is in some doubt; see the notes after the results.", "structure": {"cell": {"a": 5.068, "b": 4.995, "c": 5.375, "alpha": 105.96, "beta": 104.71, "gamma": 111.2}, "sites": [["Mg", "1a", 0, 0, 0], ["V", "1a", 0.4508, 0.5509, 0.5042], ["V", "1a", 0.6522, 0.3981, 0.9883], ["V", "1a", 0.8286, 0.2012, 0.4721], ["O", "1a", 0.0233, 0.4011, 0.2527], ["O", "1a", 0.2758, 0.3349, 0.6969], ["O", "1a", 0.4467, 0.2172, 0.2246], ["O", "1a", 0.6277, 0.9773, 0.6977], ["O", "1a", 0.746, 0.8005, 0.222], ["O", "1a", 0.8384, 0.5692, 0.7342]], "relaxed_in": "r²SCAN+U (U = 1 eV on V)", "starting_structure": "a calculated one from the Materials Project"}, "values": {"filled_shells": {"V 3d": {"electrons_per_atom": 3.1, "centre_eV": -3.16, "lower_mark_eV": -6.4, "upper_mark_eV": -0.3}, "O 2p": {"electrons_per_atom": 5.0, "centre_eV": -4.73, "lower_mark_eV": -6.5, "upper_mark_eV": -3.0}}, "shares_within_0.3_eV_of_the_valence_band_top_percent": {"V 3d": 80, "O 2p": 18, "the rest": 2}, "shares_within_0.3_eV_of_the_conduction_band_bottom_percent": {"V 3d": 79, "O 2p": 18, "the rest": 3}, "shares_of_the_highest_filled_state_percent": {"V 3d": 77, "O 2p": 21, "the rest": 2}, "shares_of_the_lowest_empty_state_percent": {"V 3d": 80, "O 2p": 17, "the rest": 3}, "other_spins_edge_below_the_valence_band_top_eV": 2.47, "other_spins_edge_above_the_conduction_band_bottom_eV": 1.07, "top_and_bottom_have_opposite_spins": false}, "ground_state": {"method": "r²SCAN+U", "program": "our DFT code", "energy_above_hull_meV_per_atom": 95, "magnetic_order": "ferromagnetic"}, "notes_on_the_results": {"notes": ["The remaining notes are on the crystal's structure and ground state.", "Another structure of this formula, one from the Materials Project in space group P1 too but with its atoms arranged differently, lies 17 meV per atom below the crystal.", "The electrons with a U may settle in several states, and this is the lowest that a search found in this cell."]}, "run_times": {"this_property": ["Our DFT code, r²SCAN+U single point with density of states (10 atoms, 294 k-points, 2,028-point k-mesh for the density of states, spin-polarised): 2.1 min on 16 vCPUs (AMD EPYC)."]}}